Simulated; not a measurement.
{"formula": "Sr2AgCuF8", "space_group": "P-1", "property": "magnetic ground state among collinear orders", "method": {"name": "r²SCAN+U (U = 3 eV on Cu)", "program": "dft", "known_error": "It can choose the wrong order, or give one to a crystal that really has none, and on three antiferromagnets of divalent Cu in our tests, r²SCAN with a U made the strongest coupling 1.3 to 1.9 times the measured one. Its competing phases and elements may have used one too. Put on one zero, their energies agreed within 0.13 meV per atom in nine of ten, but about one magnetic run in fifty ended in another state."}, "notes": ["The moments are spins alone, and a site's is that within a sphere whose radius is about 0.4 of its atom's shortest bond.", "A label such as F1 counts that element's sites, in the structure's order.", "Where Cu is beyond divalent, the gap and the moments can be false: r²SCAN with a U gave both to LaCuO₃, whose films are paramagnetic metals (Wang et al., arXiv:2504.07369, 2025)."], "caution": "Some of these results are doubtful; see the notes after them.", "structure": {"cell": {"a": 4.122, "b": 5.453, "c": 8.227, "alpha": 81.51, "beta": 88.26, "gamma": 81.3}, "sites": [["Ag", "1a", 0, 0, 0], ["Sr", "2i", 0.497, 0.4894, 0.2551], ["Cu", "1b", 0, 0, 0.5], ["F", "2i", 0.0574, 0.2559, 0.7877], ["F", "2i", 0.0584, 0.2185, 0.3031], ["F", "2i", 0.3867, 0.7703, 0.4691], ["F", "2i", 0.4348, 0.7568, 0.974]], "relaxed_in": "r²SCAN+U (U = 3 eV on Cu)", "starting_structure": "a calculated one from the Alexandria database"}, "values": {"magnetic_order": "ferrimagnetic", "kind_of_order_is_decided_in_this_method": false, "net_moment_μB_per_formula_unit": 0.0, "site_moments_μB": {"Ag": 0.58, "Cu": -0.79, "F1": 0.1, "F2": -0.05, "F3": -0.05, "F4": 0.1}, "list_of_orders": [{"order": "the ground state's order (spins opposed in all of the Ag–Cu pairs at 4.11 Å, none of the Ag–Ag pairs at 4.12 Å and none at 5.45 Å)", "energy_meV_per_magnetic_atom": -0.5}, {"order": "spins opposed in all of the Ag–Cu pairs at 4.11 Å, none of the Ag–Ag pairs at 4.12 Å and all at 5.45 Å", "energy_meV_per_magnetic_atom": -0.5}, {"order": "spins opposed in half of the Ag–Cu pairs at 4.11 Å, none of the Ag–Ag pairs at 4.12 Å and all at 5.45 Å", "energy_meV_per_magnetic_atom": -0.4}, {"order": "parallel spins", "energy_meV_per_magnetic_atom": 0}]}, "ground_state": {"method": "r²SCAN+U", "program": "dft", "energy_above_hull_meV_per_atom": 33}, "notes_on_the_results": {"notes": ["By their coarse meshes of k-points, the list's energies can be several meV off.", "The lowest orders that were compared lie within 1 meV per magnetic atom of each other, so in this method the crystal would order only below about 10 K, if at all, unless other pairs of spins couple more strongly.", "The magnetic order is undecided, since the lowest states are too close to rank with confidence. One of them has a net moment of 2.0 μB per formula unit, and the values are for another. Spins are opposed in all of the Ag–Cu pairs at 4.11 Å and in none of the Ag–Ag pairs at 4.12 Å.", "This is the lowest state found from 13 collinear starts. The list's distances and energies, per Ag or Cu atom, are from rougher runs with fewer k-points, on the structure relaxed from parallel spins. With the full k-points, and relaxed only where that promised a gain, this state lies 0.5 meV per Ag or Cu atom below parallel spins. Relaxing this order promised next to no gain, so its structure is the one to which the parallel start relaxed. In the rougher runs, an opposed order at −0.5 meV per Ag or Cu atom has a gap in r²SCAN+U that is 0.09 eV wider than parallel spins'. The list leaves out further states, from −0.3 up.", "The electrons with a U may settle in several states, and this is the lowest that a search found in this cell.", "The crystal has moments on Ag, which has no U, and in our tests on such compounds the gap in r²SCAN+U was typically a third of HSE06's."]}}